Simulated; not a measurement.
{"material": "amorphous Si₇₉Zr₁₆Al₅ oxynitride with 46% N", "nominal_atomic_percent": {"Al": 1.92, "N": 28.35, "O": 33.28, "Si": 30.32, "Zr": 6.14}, "how_its_cells_were_made": "The learned potential PET-MAD-S 1.6 cooled 6 melts of about 99 atoms (starting temperature 3900 to 4200 K) at 85 to 92 K/ps, with its pressure corrected to DFT's, to 45% of their starting temperature, and then to 300 K in a few ps. VASP, in r²SCAN+rVV10 without spin, then relaxed each glass's atoms and volume at 0 K. Springs kept the hot anions from pairing. So fast a quench leaves more disorder than a real glass has, and the composition may really crystallise or unmix.", "cell": "Number 6 of 6. One cell's values scatter about the glass's.", "atoms_in_the_cell": {"Al": 2, "N": 28, "O": 33, "Si": 30, "Zr": 6}, "structure": {"method": "A learned potential's quench, last relaxed in r²SCAN+rVV10 by our DFT code.", "cubic_cell_side_angstrom": 10.495, "positions_angstrom": {"Al": [[3.48, 5.72, 6.54], [6.02, 1.26, 9.75]], "N": [[9.65, 7.55, 4.73], [0.21, 3.71, 2.26], [8.41, 8.77, 7.09], [4.54, 2.41, 4.6], [4.4, 2.92, 1.39], [8.88, 5.37, 10.33], [9.68, 9.61, 10.08], [8.71, 5.04, 5.18], [3.14, 10.14, 2.39], [8.65, 10.29, 4.13], [4.18, 0.82, 9.99], [10.08, 8.9, 2.12], [3.19, 3.23, 9.22], [5.77, 10.46, 4.05], [7.15, 10.4, 9.17], [1.09, 4.48, 10.18], [4.26, 8.34, 4.19], [7.52, 5.92, 7.58], [7.4, 2.25, 4.22], [8.54, 3.63, 7.58], [9.83, 2.04, 5.53], [6.32, 5.22, 0.77], [7.96, 3.75, 2.02], [8.67, 6.38, 2.67], [10.23, 5.64, 8.27], [6.95, 7.23, 5.25], [1.62, 1.88, 0.39], [2.38, 2.3, 3.17]], "O": [[3.52, 7.09, 7.64], [3.4, 7.45, 1.53], [0.58, 0.46, 3.57], [1.04, 6.8, 2.91], [5.12, 9.21, 1.53], [7.69, 9.94, 1.41], [5.59, 4.02, 3.13], [1.79, 9.32, 0.3], [0.54, 2.65, 8.13], [6.33, 4.1, 5.76], [2.16, 6.32, 5.4], [4.01, 1.71, 7.35], [9.23, 0.92, 7.9], [9.16, 1.3, 2.09], [0.7, 4.2, 4.67], [2.95, 4.6, 3.15], [4.11, 9.77, 7.6], [5.88, 2.71, 8.77], [5.89, 6.86, 2.86], [2.73, 0.27, 4.91], [4.52, 5.96, 4.98], [0.09, 9.96, 5.97], [6.85, 2.11, 0.63], [1.9, 0.31, 8.4], [7.02, 0.49, 6.35], [4.23, 8.39, 9.89], [0.47, 7.66, 6.95], [9.61, 2.52, 0.0], [1.96, 4.74, 7.33], [7.23, 7.92, 10.47], [5.92, 8.08, 7.75], [4.5, 4.5, 7.26], [0.44, 7.14, 0.19]], "Si": [[10.08, 0.51, 4.86], [1.69, 3.86, 8.67], [3.36, 9.06, 0.96], [9.65, 2.39, 7.18], [1.51, 3.73, 3.35], [8.02, 5.35, 1.31], [0.28, 8.7, 0.54], [3.34, 2.22, 0.15], [7.9, 10.35, 7.63], [0.03, 5.79, 9.92], [7.2, 7.5, 6.98], [8.29, 6.53, 4.39], [2.19, 0.64, 3.4], [8.94, 10.18, 2.44], [3.48, 0.54, 8.46], [6.04, 3.16, 4.51], [7.93, 9.39, 10.36], [7.23, 0.61, 4.61], [3.92, 3.1, 3.1], [4.5, 3.2, 8.12], [8.41, 2.37, 1.13], [8.66, 5.11, 8.61], [5.47, 7.16, 4.41], [6.04, 3.68, 1.49], [10.08, 7.44, 3.03], [0.59, 3.2, 0.7], [7.66, 4.6, 6.47], [9.9, 8.53, 6.19], [4.39, 8.25, 8.25], [4.68, 9.59, 3.09]], "Zr": [[2.92, 6.72, 3.55], [0.38, 0.78, 9.5], [9.25, 3.44, 3.89], [5.56, 7.18, 0.89], [4.45, 0.56, 5.61], [0.42, 5.78, 6.25]]}}, "density": {"method": "The volume that VASP's r²SCAN+rVV10 gave after the learned potential's quench.", "known_error": "It was 4% from the measured density (root mean square) in 45 oxide glasses and dense films.", "g_per_cm3": 3.4}, "thermal_conductivity": {"method": "Calculated by the harmonic theory of Allen and Feldman, in r²SCAN+rVV10 without spin, by our plane-wave PAW DFT code. That relaxed the cell's atoms again at its volume, to 0.003 eV/Å, and found its force constants by perturbation theory, at 500 eV and Γ. They were interpolated to 4×4×4 wavevectors, with the long-ranged forces of the Born charges. A mode's diffusivity sums its couplings to the others by the heat flux, and we gave that sum's delta function a Gaussian's standard deviation of 1.6 meV, which is four spacings of the lower half of the modes. The modes have Bose–Einstein statistics, and the structure is frozen at every temperature. Anharmonicity, the long free paths of sound waves, any electrons' heat and a film's interfaces are left out.", "known_error": "It usually reads low, and it failed its check on films. For about 55 bulk oxide glasses at room temperature, it gave a median 0.8 of the measured value, and 0.65 to 1.1 for eight in ten. About a quarter of those were measured as diffusivities, which we multiplied by our own heat capacities. For 19 oxide and nitride films the median was 0.8 too, but that range was 0.5 to 1.6, and it predicted the changes between one laboratory's films no better than assuming none. In–Zn and In–Ga–Zn oxides read 0.45 to 0.75, and no oxide of Hf or Zr could be checked. Other temperatures are nearly unchecked, and the cold values can be much lower still, as Si₃N₄'s was at 100 K.", "cautions": ["Some of these results are doubtful; see the notes after them."], "at_300_k_w_per_m_k": 1.1, "along_x_y_and_z_at_300_k_w_per_m_k": [1.16, 1.07, 1.05], "by_temperature_w_per_m_k": {"100 K": 0.451, "150 K": 0.685, "200 K": 0.862, "250 K": 0.995, "300 K": 1.1, "400 K": 1.23, "500 K": 1.32, "600 K": 1.37}, "notes_on_the_results": {"cautions": ["In this cell, halving or doubling the Gaussian changes the value at 100 K by 12%."]}}, "dielectric_response": {"method": "Perturbation theory in r²SCAN+rVV10 by our DFT code, on a shifted 2×2×2 mesh, with the ions' part from the harmonic modes at Γ. One soft mode can dominate that part in a cell.", "known_error": "These weren't themselves checked against measurements. In 356 oxide cells both constants were a median 2% above those of a method in VASP, whose static constant erred by about 25% against measured oxides. That one was 1.6 to 1.8 times too high for five of nine films with much La or Zr, and only 0.4 to 0.6 of the four highest measured constants, those of Nb₂O₅, SrTa₂O₆, LaLuO₃ and a bismuth borate.", "electronic_dielectric_constant": 3.68, "static_dielectric_constant": 8.9, "mean_born_charges_e": {"Al": 2.97, "N": -2.38, "O": -2.04, "Si": 3.32, "Zr": 4.7}}, "run_times": ["r²SCAN+rVV10 relaxation, perturbation theory with a field and Allen–Feldman sums in our DFT code (99 atoms): 356 s on 16 vCPUs (AMD EPYC)."]}